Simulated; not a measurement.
{"formula": "Sc2TaRh9", "space_group": "P4/mmm", "property": "relaxed structure and formation energy", "method": {"name": "r²SCAN", "program": "dft", "known_error": "On alloys and other crystals with few anions or none in our tests, it missed measured formation enthalpies by 0.05 eV per atom and volumes by 1.5% on average. Its competing phases and elements may have used any of our builds. Put on one zero, their energies agreed within 0.13 meV per atom in nine of ten, but about one magnetic run in fifty ended in another state."}, "notes": ["A learned potential took the relaxation's first steps, and DFT finished it. No distortion of lower symmetry was looked for, except any that an order of spins or orbitals brings, so the crystal may be unstable against one.", "The values with spin–orbit coupling rest on a further run, with no atom moved. All the others leave it out.", "The hull is built from a list of measured and predicted phases of these elements, in the same method. Most of those were relaxed by a learned potential and then loosely by DFT, which in a few left the potential's cell as it was.", "In our tests the cohesive energies of 22 transition metals missed by 0.4 eV per atom on average, and a compound carries its elements' errors in proportion.", "The states at the Fermi level are averaged over about 0.1 eV.", "A label such as Rh1 counts that element's sites, in the structure's order.", "The formation energy is relative to hcp Sc (ferromagnetic in r²SCAN, unlike the real metal; the moments lower that metal by about 40 meV per Sc atom), bcc Ta and fcc Rh.", "Our list of phases has no other structure of this formula, so none was compared."], "structure": {"cell": {"a": 3.884, "c": 11.676}, "sites": [["Sc", "2g", 0, 0, 0.3325], ["Ta", "1a", 0, 0, 0], ["Rh", "1c", 0.5, 0.5, 0], ["Rh", "2e", 0, 0.5, 0.5], ["Rh", "2h", 0.5, 0.5, 0.3324], ["Rh", "4i", 0, 0.5, 0.1612]], "relaxed_in": "r²SCAN", "before_relaxation": {"source": "a guess, made by putting other elements into another crystal's structure, and relaxing or resizing it with learned potentials", "space_group": "P4/mmm", "cell": {"a": 3.891, "c": 11.668}, "sites": [["Sc", "2g", 0, 0, 0.3337], ["Ta", "1a", 0, 0, 0], ["Rh", "1c", 0.5, 0.5, 0], ["Rh", "2e", 0, 0.5, 0.5], ["Rh", "2h", 0.5, 0.5, 0.3312], ["Rh", "4i", 0, 0.5, 0.1619]]}}, "values": {"formation_energy_eV_per_atom": -0.645, "energy_above_hull_meV_per_atom": 12, "cohesive_energy_eV_per_atom": 6.06, "band_gap_eV": 0.0, "states_at_fermi_level_per_eV_per_atom": 0.84, "unenhanced_sommerfeld_coefficient_mJ_per_K2_per_mol_of_atoms": 1.98, "density_g_per_cm3": 11.28, "volume_Å3_per_atom": 14.68, "magnetic_order": "none", "formation_energy_with_spin_orbit_eV_per_atom": -0.642, "band_gap_with_spin_orbit_eV": 0.0, "states_at_fermi_level_with_spin_orbit_per_eV_per_atom": 0.85, "dimensions_of_bonding": 3, "is_polar": false, "nearest_neighbours_Å": {"Rh–Rh": 2.7, "Ta–Rh": 2.7, "Sc–Rh": 2.75}, "neighbours": {"Sc": "12 Rh (4 at 2.75, 4 at 2.76 and 4 at 2.79 Å) [cuboctahedron]", "Ta": "12 Rh (8 at 2.70 and 4 at 2.75 Å) [cuboctahedron]", "Rh1": "8 Rh at 2.70 Å and 4 Ta at 2.75 Å [cuboctahedron]", "Rh2": "8 Rh (4 at 2.75 and 4 at 2.76 Å) and 4 Sc at 2.76 Å [cuboctahedron]", "Rh3": "4 Sc at 2.75 Å and 8 Rh (4 at 2.76 and 4 at 2.79 Å) [cuboctahedron]", "Rh4": "2 Ta at 2.70 Å, 8 Rh (2 at 2.70, 4 at 2.75 and 2 at 2.79 Å) and 2 Sc at 2.79 Å [cuboctahedron]"}, "shortest_distances_of_other_pairs_Å": {"Sc–Ta": 3.88, "Sc–Sc": 3.88, "Ta–Ta": 3.88}, "lowest_mixture_of_other_formulas": [{"formula": "ScTaRh6", "space_group": "Fm-3m", "share_of_atoms": 0.667, "formation_energy_eV_per_atom": -0.662, "structure_is_by_analogy": true}, {"formula": "ScRh3", "space_group": "Pm-3m", "share_of_atoms": 0.333, "formation_energy_eV_per_atom": -0.646, "structure_is_from": "the Materials Project"}], "energy_above_that_mixture_meV_per_atom": 12}, "notes_on_the_results": {"notes": ["The relaxed crystal is itself among the listed phases, one built by analogy with a form of Sc₂TaPt₉.", "No lower state came from starting with parallel spins."]}, "run_times": {"relaxation_and_ground_state": ["The learned potential PET-MAD, first guess at the structure, which DFT may not use (12 atoms): 9 s on 4 vCPUs (AMD EPYC).", "r²SCAN single point, 5 runs (12 atoms): from 13 s (243 k-points, light settings) to 25 s (486 k-points) on 4 vCPUs (AMD EPYC), summing to 98 s.", "r²SCAN relaxation (12 atoms, 200 k-points, 4 steps): 8 s on 16 vCPUs (AMD EPYC).", "r²SCAN single point with band energies (12 atoms, 256 k-points, bands at 126 k-points): 11 s on 16 vCPUs (AMD EPYC).", "r²SCAN single point with density of states (12 atoms, 128 k-points, 1,024-point k-mesh for the density of states): 25 s on 4 vCPUs (AMD EPYC).", "r²SCAN+SOC single point with density of states (12 atoms, 128 k-points, 1,024-point k-mesh for the density of states): 33 s on 16 vCPUs (AMD EPYC).", "Together these used 23 vCPU-minutes."]}}